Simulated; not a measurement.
{"formula": "ZnPdO3", "space_group": "R-3", "property": "refractive index and optical absorption", "method": {"name": "r²SCAN by independent particles, moved to HSE06's gap, without excitons, local fields, phonons or spin–orbit coupling", "program": "dft", "known_error": "In our tests on 54 crystals with direct gaps over 1.2 eV, it missed the refractive index measured below the gap by 3% on average, while Abbe numbers were about a quarter too high, and absorption near the edge was often only half the measured."}, "notes": ["If this gap lies between the filled and the empty d levels of Pd, excitations within that shell can absorb light far below it.", "The onsets share the error of HSE06's gap. We have no test on such crystals, and in our tests on nine compounds of Pd, Pt or Ir without moments, none an oxide, fluoride or chloride, HSE06 missed the measured gap by 0.3 eV on average, either way.", "Coordinates of k are in the reciprocal axes of the conventional cell.", "The remaining notes are on the crystal's structure and ground state.", "The gap of an oxide of Zn, Cd, In or tetravalent Sn in r²SCAN is often half the real one."], "structure": {"cell": {"a": 5.153, "c": 13.815}, "sites": [["Zn", "6c", 0, 0, 0.1328], ["Pd", "6c", 0, 0, 0.3409], ["O", "18f", 0.0143, 0.3118, 0.2519]], "relaxed_in": "r²SCAN", "starting_structure": "a calculated one from the Open Quantum Materials Database"}, "values": {"refractive_index_at_long_wavelengths": 2.76, "electronic_permittivity": 7.6, "refractive_index_at_589_nm": 3.02, "refractive_index_at_589_nm_by_polarisation": {"across c": 3.05, "along c": 2.98}, "birefringence_at_long_wavelengths": 0.073, "birefringence_at_589_nm": 0.07, "abbe_number": 7.4, "onset_of_direct_absorption_at_1_per_μm_eV": 2.9, "onset_above_band_gap_eV": 0.14, "onset_of_direct_absorption_at_10_per_μm_eV": 3.16, "direct_absorption_at_589_nm_per_μm": 0, "efficiency_of_an_ideal_solar_cell_0.5_μm_thick_by_direct_absorption_percent": 5.4}, "ground_state": {"method": "r²SCAN", "program": "dft", "energy_above_hull_meV_per_atom": 27, "magnetic_order": "none"}, "notes_on_the_results": {"notes": ["Every transition is moved up by 1.27 eV, which makes the least direct gap 2.90 eV, as in HSE06. The band gap in HSE06 is 2.77 eV, and without phonons nothing is absorbed between the two.", "The transition across r²SCAN's least direct gap, at a point near k = (0.18, 0.37, 0.98), is weak: its Kane energy 2|p|²/m is 0.10 eV, as a mean over polarisations (0.16 across c and 0.00 along c). The first transition at that point whose mean Kane energy is 1 eV or more lies 1.63 eV higher.", "The polarisations' onsets lie close together: their spread, from where one reaches 1 per μm to where all do, is 0.05 eV.", "Up to 10 eV, the mean ε₂, smoothed, has peaks of 12 at 4.1 eV, 12 at 4.6 eV and 2.5 at 9.1 eV.", "Sunlight (AM1.5G) offers 3.4 mA/cm² above the band gap of 2.77 eV, of which a film 500 nm thick on a mirror, with no reflection at its front, absorbs 2.4 by direct transitions. With only the radiative loss of a perfect absorber with that gap, a film's efficiency would be 5.4%."]}, "run_times": {"this_property": ["HSE06 single point with band energies (10 atoms, 98 k-points, bands at 4 k-points): 15 s on 16 vCPUs (AMD EPYC).", "r²SCAN single point with independent-particle optics, 2 runs (10 atoms, 196 k-points): 10 s (1 k-point for the optics, 24 empty bands) and 2.1 min (36 empty bands) on 4 vCPUs (AMD EPYC).", "Together these used 13 vCPU-minutes."]}}